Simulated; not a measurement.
{"formula": "Ba2PtIrN2", "space_group": "Pmmm", "property": "phonon-limited electrical resistivity", "method": {"name": "Harmonic phonons and their coupling to the electrons by linear response in PBEsol, with spin–orbit coupling, and then the Boltzmann equation, whose result our own script scales to the converged plasma energy", "program": "dft", "known_error": "In our tests on 16 heavy metals it gave 0.6 to 1.3 times the measured resistivities, and typically 0.85 times."}, "notes": ["The mesh of phonons stands for a supercell 11 Å wide. The electrons' smearing of 0.4 eV, with which the phonons were calculated, can hide a weak charge-density wave. For the sums over the Fermi surface, the phonons and their coupling were interpolated onto a much denser mesh.", "The resistivity that is given without an axis is the inverse of the conductivity's mean over directions, the mean free path is a mean too, and the plasma energy a root mean square.", "In our tests on 19 superconductors, which were without spin–orbit coupling, λ in PBEsol missed the value inferred from experiment by a factor of 1.4 on average.", "It's in PBEsol since we don't run r²SCAN's linear response with spin–orbit coupling."], "caution": "Some of these results are doubtful; see the notes after them.", "structure": {"cell": {"a": 3.786, "b": 3.844, "c": 8.588}, "sites": [["Ba", "2q", 0, 0, 0.2539], ["Pt", "1f", 0.5, 0.5, 0], ["Ir", "1h", 0.5, 0.5, 0.5], ["N", "1b", 0.5, 0, 0], ["N", "1g", 0, 0.5, 0.5]], "relaxed_in": "r²SCAN", "starting_structure": "a calculated one from the Open Quantum Materials Database"}, "values": {"resistivity_300K_microohm_cm": 5.9, "resistivity_by_axis_300K_microohm_cm": {"a": 3.9, "b": 4.2, "c": 84}, "resistivity_rise_300K_percent_per_K": 0.44, "resistivity_77K_microohm_cm": 0.9, "resistivity_of_8nm_wire_along_best_of_three_axes_300K_microohm_cm": 5.8, "current_weighted_mean_free_path_300K_nm": 31, "drude_lifetime_300K_fs": 43, "electronic_thermal_conductivity_by_wiedemann_franz_300K_W_per_m_K": 120, "plasma_energy_eV": 4.4, "plasma_energy_by_axis_eV": {"a": 5.5, "b": 5.1, "c": 1.2}, "root_mean_square_fermi_speed_1e6_m_per_s": 0.71, "states_of_both_spins_at_fermi_level_per_eV_per_atom": 0.3, "electron_phonon_coupling_lambda": 0.12, "transport_electron_phonon_coupling": 0.13, "phonon_energy_below_which_half_of_the_transport_coupling_lies_meV": 16, "phonon_energy_below_which_half_of_the_resistivity_at_77K_lies_meV": 11}, "ground_state": {"method": "r²SCAN", "program": "dft", "energy_above_hull_meV_per_atom": 57, "magnetic_order": "none"}, "notes_on_the_results": {"notes": ["The values aren't for the structure given, but for the one to which it relaxes again in PBEsol without spin–orbit coupling, where its volume is 2.9% smaller.", "In μΩ cm, the resistivity is 1207 times the transport coupling, λ_tr, over the square of the plasma energy in eV, times 0.79 for how fully 300 K excites the phonons, and times 0.93 for the rest: the current favours the states that scatter least, and the bands change within kT of the Fermi level. The rise with temperature and the value at 77 K are by Ziman's formula, which at 77 K lay 10 to 80% above the full Boltzmann equation in our tests.", "The wire is a square one along a, the best of three directions at right angles, whose walls scatter every electron diffusely. Wires in other directions may differ: in our two tests on cubic metals, they gave up to 7% more in NiAl, and about twice as much in ReO₃.", "The mean free path isn't scaled to the converged plasma energy, and its convergence with the mesh for the Fermi surface wasn't checked. With an eighth of the points on the mesh for the Fermi surface, the resistivity comes out within 1%, and changes by up to 3% along single directions, and the wire's differs by under 1%. The full mesh's density of states is within 3% of the converged one. The phonons' own mesh wasn't refined. At q = (0, 0, 0.5), q = (0, 0.5, 0), q = (0, 0.5, 0.5), q = (0.5, 0, 0.5), q = (0.5, 0.5, 0) and q = (0.5, 0.5, 0.5) in the reciprocal axes of the cell that is given, where a distortion would double the primitive cell, the phonons are merely interpolated, so an instability there could be missed.", "The remaining notes are on the crystal's structure and ground state.", "The crystal lies 57 meV per atom above another structure of this formula, one from our own calculations in space group I4/mmm."]}, "run_times": {"this_property": ["PBEsol single point, 2 runs (6 atoms): 7 s (72 k-points) and 21 s (720 k-points) on 4 vCPUs (Intel Xeon).", "PBEsol relaxation (6 atoms, 294 k-points, 6 steps): 25 s on 4 vCPUs (Intel Xeon).", "PBEsol+SOC DFPT electron–phonon coupling with its ground state, Boltzmann resistivity and Eliashberg equations (6 atoms, 324 k-points, 12-point q-mesh, 6,144-point fine k- and q-mesh): 1.7 h on 60 vCPUs (Intel Xeon).", "Together these used 102 vCPU-hours."]}}